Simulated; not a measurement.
{"formula": "NbBr3F6", "space_group": "P-1", "property": "spin–orbit splittings at the band edges", "method": {"name": "r²SCAN with spin–orbit coupling", "program": "dft", "known_error": "In our tests on 11 semiconductors with no atom heavier than tellurium, r²SCAN's split-off energies were typically 5% under the measured ones (in Carrier and Wei, arXiv:cond-mat/0403409), while its gaps are usually too narrow, and its spin splittings have had only one test against measurement (Sakano et al., arXiv:1205.3005)."}, "notes": ["The bands, and so the gap, were made self-consistent with spin–orbit coupling, with no atom moved.", "The crystal has an inversion, which with time reversal keeps every level twofold, so no band's spins are split.", "Coordinates of k are in the reciprocal axes of the conventional cell."], "caution": "The crystal's structure or ground state is in some doubt; see the notes after the results.", "structure": {"cell": {"a": 5.392, "b": 7.736, "c": 10.036, "alpha": 82.18, "beta": 82.44, "gamma": 77.52}, "sites": [["Nb", "2i", 0.0616, 0.2295, 0.2003], ["Br", "2i", 0.3216, 0.1988, 0.7728], ["Br", "2i", 0.3478, 0.2288, 0.5391], ["Br", "2i", 0.4066, 0.631, 0.177], ["F", "2i", 0.034, -0.0006, 0.2854], ["F", "2i", 0.1226, 0.4607, 0.1182], ["F", "2i", 0.1444, 0.654, 0.6589], ["F", "2i", 0.2185, 0.7579, 0.8945], ["F", "2i", 0.2833, 0.1292, 0.0542], ["F", "2i", 0.3553, 0.2117, 0.2996]], "relaxed_in": "r²SCAN+rVV10", "starting_structure": "a guess, made by putting other elements into another crystal's structure, and relaxing or resizing it with learned potentials"}, "values": {"r²SCAN_gap_without_the_coupling_eV": 1.93, "r²SCAN_gap_with_the_coupling_eV": 1.92, "valence_top_at": "zone-boundary point k = (0.5, 0.5, 0.5)", "conduction_bottom_at": "zone-boundary point k = (0.5, 0, 0.5)", "valence_spin_splitting_meV": 0, "valence_spin_splitting_coefficient_α_eV_Å": 0, "conduction_spin_splitting_meV": 0, "conduction_spin_splitting_coefficient_α_eV_Å": 0}, "ground_state": {"method": "r²SCAN+rVV10", "program": "dft", "energy_above_hull_meV_per_atom": 9, "magnetic_order": "none"}, "notes_on_the_results": {"notes": ["Without the coupling, neither edge is a threefold level that lies clear of the other bands, so no split-off energy is given.", "The remaining notes are on the crystal's structure and ground state.", "In our tests on crystals of molecules, so narrow a gap in r²SCAN+rVV10 was typically 25 to 40% narrower than HSE06's."]}, "run_times": {"this_property": ["r²SCAN single point (20 atoms, 24 k-points): 13 s on 4 vCPUs (Intel Xeon).", "r²SCAN single point (20 atoms, 105 k-points): 20 s on 16 vCPUs (Intel Xeon).", "r²SCAN single point with band energies, 3 runs (20 atoms, 24 k-points): from 7 s (bands at 15 k-points) to 20 s (bands at 109 k-points) on 16 vCPUs (Intel Xeon), summing to 38 s.", "r²SCAN+SOC single point with band energies (20 atoms, 24 k-points, with a search for the band edges over many further k-points): 19 s on 16 vCPUs (Intel Xeon).", "Together these used 21 vCPU-minutes."]}}